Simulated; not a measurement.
{"step": "Mo(HBr)(NH)* → Mo(NH)* + HBr*", "face": "β-Mo₂N(001)", "about": "Part of a network of reactions for the thermal atomic layer deposition of Mo2N on itself. The slab was cut from the crystal at rev-vdW-DF2's lattice (a = 4.244, c = 7.987 Å), and is 10.3 Å thick, with its lowest 67% of atoms held and Mo and N outermost. In rev-vdW-DF2 it had the lowest surface energy of 12 endings with the film's own formula, of 8 low-index faces that aren't polar, each in its smallest cell. In rev-vdW-DF2's tests of this slab with Cl, CO and an adatom, a finer k-mesh than the energies' moved an energy of adsorption by up to 0.03 eV (1.3%), a wider cell (where the site was the same) by 0.01 eV (0.4%), and more held layers by 0.01 eV (0.6%), where the percentages are of those energies' mean size. In rev-vdW-DF2 3.5% of the bulk crystal's phonon modes are imaginary, down to 125i cm⁻¹, so it may distort, though this slab didn't. By that functional's static energies this ending would take up more N wherever the film is stable, so a lone fragment here binds to a face that would probably be partly covered. Vibrations are taken on a rigid slab, so by the reduced mass the stretch of a bond to one of its N, other than H's, can be a quarter or more too low. The film is taken to be this form of the crystal, though it may grow in another, or be amorphous.", "method": "Plane-wave PAW DFT in our DFT code. rev-vdW-DF2 made the structures and vibrations, from starts that learned potentials proposed, and r²SCAN+rVV10, optB88-vdW and RPBE are single points on those structures. optB88-vdW is close kin to rev-vdW-DF2, so their agreement shows little, and RPBE has no dispersion, so it binds large fragments too weakly. A star marks what is adsorbed. Each fragment is alone in its cell on a clean face, where a film that grows is crowded and rough. Energies are electronic, with no zero-point energy unless they say so. The slab is Mo72N36, with its lowest 72 atoms held, in a cell of 1.08 nm² by 27.5 Å, with a dipole correction. Its k-mesh is 2×2 shifted for structures and 3×3 shifted for energies, which are extrapolated from a Gaussian smearing of 0.2 eV. Each energy had a search for lower electronic states. rev-vdW-DF2's also tested for a magnet, and the other methods have spin only where it found one. Wavenumbers are with the slab held still, so by the reduced mass the stretch of a bond to one of its atoms is too low, by up to about half where that atom is much the lighter. Reactants and products are each at their lowest found, and apart, from runs that aren't among those timed here. Atoms count as bonded within 1.22 times the sum of their covalent radii plus 0.1 Å, and hollows of different stacking aren't told apart.", "search": "The learned potential PET-MAD began 18 scans and 40 guesses with the bonds half made, and refined the lowest, which it also tried at 24 other places. Another learned potential climbed from 32 copies of the lowest tops. DFT tried 4 of the lowest paths, and a lower one may exist. Moves between sites and conformers are taken to be faster than the step. One calculator jumped between all these structures, which is the likely cause of any warning on its trajectory's energy.", "known_errors": ["Against 15 barriers of small molecules on Ru, Rh, Ir and NiAl, derived from measurements (three are those of functionals that match molecular beams, one of them RPBE), the mean absolute error was 0.41 eV (46% of the mean size) in rev-vdW-DF2, 0.50 (55%) in r²SCAN+rVV10, 0.35 (39%) in optB88-vdW and 0.16 (18%) in RPBE. On average rev-vdW-DF2 put the 7 from the gas 0.56 eV (77%) too low, the 5 splittings on the surface 0.29 eV (31%) too low and the 3 recombinations 0.28 eV (22%) too high. In rev-vdW-DF2, 29 differences between them of over 0.2 eV (0.87 on average) were 58% off, and 86% had the right sign. So rev-vdW-DF2 missed our pass mark (0.2 eV and 25%, with differences under 50% off and 85% right in sign). RPBE met it. Trends between faces are barely tested. No measured case had a halogen, a precursor or a large ligand, or was on Mo or a silicide.", "In all 26 whole reactions that were checked against tabulated enthalpies (of metal halides, carbonyls and RuO₄), all four methods put the way from the gaseous precursor to the film too far uphill, by a mean 1.6 to 1.9 eV a molecule (47% to 57% of the mean size). Their spread doesn't show this error, and how it's shared among the steps is unknown.", "A random 162 steps were searched again on PET-MAD alone, about three times as hard and from another seed. In rev-vdW-DF2 its top was over 0.1 eV lower (about 14% of a typical barrier) in 24, and that much higher in 11. Only 10 of the lower ones were converged saddles that lead to the products, and those were at most 0.5 eV lower.", "As a test of the program alone, VASP made r²SCAN+rVV10 single points on the same structures for 1099 steps of smaller fragments without spin. Its barriers differed from our DFT code's by a mean 0.004 eV (0.6% of their mean size), and by at most 0.03."], "outcome": "The top is a saddle that was converged on DFT's forces, with a negative curvature along its mode. DFT relaxations from its two sides gave the structures before and after it. Those could stop at 0.05 eV/Å, so either may be a shelf and no true minimum.", "top_above_the_reactants_eV": {"rev-vdW-DF2": 0.29, "r²SCAN+rVV10": 0.32, "optB88-vdW": 0.28, "RPBE": 0.42, "range": "0.14 eV, 43% of their mean size (0.04 eV without RPBE)"}, "reaction_energy_eV": {"rev-vdW-DF2": 0.18, "r²SCAN+rVV10": 0.25, "optB88-vdW": 0.19, "RPBE": 0.21, "range": "0.07 eV, 34% of their mean size (0.07 eV without RPBE)", "signs": "agree"}, "rates": {"about": "By transition-state theory, at kT/h over the highest in free energy of the top and the two sides, with no tunnelling, diffusion or count of equivalent paths. Where two fragments meet, a constant is per site, and is to be multiplied by both coverages. The adsorbate's atoms vibrate harmonically on a rigid slab, with imaginary modes and those under 50 cm⁻¹ raised to that, which understates the entropy of what is loosely bound.", "°C": [200, 300, 400], "forward": {"rev-vdW-DF2_zero_point_change_to_the_top_eV": -0.02, "rev-vdW-DF2_prefactor_over_the_top_at_300_°C_per_s": "3.0e+12", "log10_rate_constant_per_s": {"rev-vdW-DF2": [9.5, 10.1, 10.4], "r²SCAN+rVV10": [9.3, 9.8, 10.2], "optB88-vdW": [9.6, 10.2, 10.5], "RPBE": [8.1, 8.9, 9.4], "range": [1.5, 1.3, 1.1], "range_without_RPBE": [0.3, 0.4, 0.3]}}, "backward": {"rev-vdW-DF2_zero_point_change_to_the_top_eV": 0.01, "rev-vdW-DF2_prefactor_over_the_top_at_300_°C_per_s": "6.5e+11", "log10_rate_constant_per_s": {"rev-vdW-DF2": [10.6, 10.8, 10.9], "r²SCAN+rVV10": [11.0, 11.2, 11.2], "optB88-vdW": [10.8, 11.0, 11.1], "RPBE": [9.5, 9.9, 10.2], "range": [1.5, 1.3, 1.0], "range_without_RPBE": [0.4, 0.4, 0.3]}}}, "in_rev-vdW-DF2": {"apart": {"Mo(HBr)(NH)*": "Mo to 4 Mo; N to 2 Mo", "Mo(NH)*": "Mo to 4 Mo; N to 1 Mo", "HBr*": "Br to 1 Mo"}, "along_the_path": {"before": {"eV_against_the_top_on_the_structures_mesh": -0.26, "parting_Mo1–Br2_Å": 2.61, "bonded": "Mo to 4 Mo; N to 2 Mo"}, "top": {"eV_against_the_top_on_the_structures_mesh": 0.0, "parting_Mo1–Br2_Å": 3.36, "bonded": "Mo to 4 Mo; Br to 1 Mo; N to 2 Mo"}, "after": {"eV_against_the_top_on_the_structures_mesh": -0.01, "parting_Mo1–Br2_Å": 3.77, "bonded": "Mo to 4 Mo and 1 N; Br to 1 Mo; N to 2 Mo"}}, "at_the_top": {"bonds_to_the_slab_Å": {"Mo1–Mo(s)": [2.38, 2.46, 3.06, 3.15], "Br2–Mo(s)": [2.83], "N4–Mo(s)": [2.15, 2.31]}, "own_bonds_Å": {"Br2–H3": 1.5, "Mo1–N4": 1.94, "N4–H5": 1.03}, "bader_charge_e": -0.46, "bader_charges_e": {"Mo1": 0.56, "Br2": -0.19, "H3": 0.07, "N4": -1.26, "H5": 0.36}, "work_function_eV": {"clean": 4.15, "with_it": 3.61}, "d_band_centre_of_the_bonded_atoms_when_clean_eV": -0.31, "largest_move_of_a_slab_atom_Å": 0.23, "wavenumbers_cm-1": "23i 41 90 98 134 190 223 297 405 427 547 620 690 1932 3353", "structure_Å": "Mo1 0.00 0.00 1.43; Br2 1.58 2.79 2.44; H3 1.08 3.79 3.43; N4 0.04 -1.94 1.54; H5 -0.07 -2.60 2.32; Mo(s) -1.44 -2.28 -0.19; Mo(s) 1.43 0.65 -0.35; Mo(s) -1.72 0.59 -0.23; Mo(s) 1.29 -2.26 -0.18; Mo(s) 1.43 3.67 -0.25"}}, "doubts": ["Some of these results are doubtful; see the notes after them."], "notes_on_the_results": {"doubts": ["Mo(NH)* had the program's warning on its electronic state: density in vacuum."]}, "run_times": ["a search for a fragment's poses with the learned potential PET-MAD (113 atoms): 637 s on 16 vCPUs (AMD EPYC).", "a search for a step's saddles with the learned potential PET-MAD (113 atoms): 2,148 s on 16 vCPUs (AMD EPYC).", "rev-vdW-DF2 search for a saddle and its ends in our DFT code, with the learned potential PET-MAD choosing the steps, 2 runs (113 atoms): 1,306 to 2,526 s each on 16 vCPUs (Intel Xeon).", "rev-vdW-DF2 relaxation of a slab in our DFT code (108 atoms): 56 s on 16 vCPUs (AMD EPYC).", "rev-vdW-DF2 single point on a slab in our DFT code, with a search for lower electronic states, 3 runs (108 to 113 atoms): 31 to 1,487 s each on 16 vCPUs (AMD EPYC, Intel Xeon).", "r²SCAN+rVV10 single point on a slab in our DFT code, with a search for lower electronic states, 2 runs (108 to 113 atoms): 227 to 977 s each on 16 vCPUs (AMD EPYC, Intel Xeon).", "optB88-vdW single point on a slab in our DFT code, with a search for lower electronic states, 2 runs (108 to 113 atoms): 95 to 190 s each on 16 vCPUs (Intel Xeon).", "RPBE single point on a slab in our DFT code, with a search for lower electronic states, 2 runs (108 to 113 atoms): 104 to 122 s each on 16 vCPUs (Intel Xeon).", "searches for saddles and their ends with a learned potential, and not DFT (113 atoms): 39 s on one shared H100.", "rev-vdW-DF2 force constants of an adsorbate by finite differences in our DFT code (113 atoms): 609 s on 16 vCPUs (AMD EPYC)."]}